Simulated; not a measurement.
{"formula": "NiTiO3", "space_group": "R-3", "property": "an error bar on a formation energy", "method": {"name": "BEEF-vdW's ensemble, starting from the crystal as relaxed in r²SCAN+U (U = 2.4 eV on Ni and 1.4 eV on Ti)", "program": "VASP 6.6.1", "settings": {"compare": "elements"}, "run_in": "BEEF-vdW", "as_run": ["Energies in BEEF-vdW, by VASP. Each spread is one standard deviation over its ensemble of functionals, with the structures and densities held.", "The crystal was relaxed again in BEEF-vdW, from its ground state's magnetic order, and its volume grew by 2.7%."], "by_quantity": ["formation energy: BEEF-vdW, with its ensemble's spread"], "in_general": "The crystal, its elements and competing phases are relaxed in BEEF-vdW, a trained functional with an ensemble of variants (Wellendorff et al., 2012). Of our 124 nonmagnetic compounds, 65% had a measured enthalpy within one spread. BEEF-vdW's formation enthalpies were 0.18 eV per atom too shallow for insulators, 0.12 for carbides, nitrides and borides, and about right for intermetallics. The spread misses errors that all variants share, as in NiO. VASP gives the energies, their parts, forces and stresses, and ASE makes the ensemble's members from the parts. Our own scripts step the structures to their minima, take differences between phases, and work out the members' spread and shares."}, "notes": ["Energies in BEEF-vdW, by VASP. Each spread is one standard deviation over its ensemble of functionals, with the structures and densities held.", "It wasn't set against any competing phase.", "All the ensemble's functionals are GGAs, so its spread leaves out what a U or exact exchange would do to d or f electrons with moments. Our 124 test compounds had no moments."], "structure": {"cell": {"a": 5.042, "c": 13.797}, "sites": [["Ni", "6c", 0, 0, 0.1496], ["Ti", "6c", 0, 0, 0.356], ["O", "18f", 0.0157, 0.7015, 0.2533]], "relaxed_in": "r²SCAN+U (U = 2.4 eV on Ni and 1.4 eV on Ti)", "starting_structure": "a measured one from the Crystallography Open Database"}, "values": {"formation_energy_in_BEEF-vdW_in_eV_per_atom": -2.101, "spread_of_the_formation_energy_over_BEEF-vdW's_ensemble_in_eV_per_atom": 0.257}, "notes_on_the_results": {"notes": ["The crystal was relaxed again in BEEF-vdW, from its ground state's magnetic order, and its volume grew by 2.7%.", "Formation energy: −2.101 eV per atom, with a spread of 0.257, from ferromagnetic fcc Ni (space group Fm-3m), hcp Ti (space group P6_3/mmc) and O₂ molecules.", "BEEF-vdW is run without the Hubbard U that the ground state had on Ni and Ti, so a partly filled shell's gap may shrink or close."], "on_the_method": {"uncertainty_of_the_calculation": {"formation energy": "0.26 eV per atom"}}}, "run_times": {"this_calculation": ["VASP, BEEF-vdW single point, 2 runs (20 atoms, spin-polarised): 1.7 min (32 k-points, light settings) and 3.7 min (108 k-points) on 32 vCPUs (AMD EPYC).", "The learned potential PET-OMat, finite-difference Hessian to precondition DFT's relaxation (20 atoms): 10 s on 4 vCPUs (AMD EPYC).", "VASP, BEEF-vdW relaxation (20 atoms, 32 k-points, spin-polarised, 4 steps): 6.6 min on 32 vCPUs (AMD EPYC).", "VASP, BEEF-vdW single point with its error ensemble (20 atoms, 108 k-points, spin-polarised): 4.4 min on 32 vCPUs (AMD EPYC).", "VASP, BEEF-vdW single point with its error ensemble, 3 runs: from 30 s (2 atoms, 3,888 k-points) to 4.4 min (2 atoms, 1 k-point, spin-polarised) on 16 vCPUs (AMD EPYC), summing to 5.6 min.", "Together these used 10 vCPU-hours."]}}